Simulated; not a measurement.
{"molecule": "GaBr3(C2H4)", "what": "The cross section and rate for the ionisation of tribromo(ethylene)gallium by electrons, with its polarisability, in the gas", "formula": "C2H4Br3Ga", "ligands": {"C2H4": "ethylene"}, "about": "Each species is calculated as one molecule in vacuum, in its lowest form found. Molecules are chosen to fill series, and some have never been made.", "series": ["The ions of MBr3(C2H4), in the gas", "The ions of Ga(C2H4)X3, in the gas", "The ions of GaBr3L (L neutral), in the gas"], "method": {"structure": "The lowest form found of the neutral, a singlet, from starts that the learned potential OrbMol-v2 proposed. It was relaxed in ωB97X-D3(BJ), in PySCF.", "cross_section": "The binary-encounter-Bethe (BEB) model of Kim and Rudd (Phys. Rev. A 50, 3954), a formula with no fitted constant, on the binding and kinetic energies of Hartree–Fock orbitals from PySCF 2.15.1. Those are in def2-TZVP. The level with the largest share (85%) of the orbital that ωB97X-D3(BJ)'s ion lacks is moved to ωB97M-V's vertical ionisation energy, as is any that lies above that, and the others keep Hartree–Fock's energies, which are often too deep. The rates depend strongly on those levels, so they're rougher than the peak. It's the total over all the ions that a collision gives, but leaves out excitation followed by autoionisation. Orbitals of like energies are listed together. Atoms beyond Ne have that basis uncontracted, and SBKJC core potentials, after Huo and Kim (Chem. Phys. Lett. 319, 576). Ionisation from those cores is left out.", "on_G₀W₀'s_levels": "The same sum, on ωB97X-D3(BJ)'s orbitals in that basis, with their binding energies from PySCF's G₀W₀ (density-fitted, by analytic continuation), and with no level moved. Each estimates a band of the photoelectron spectrum, without spin–orbit coupling, though beyond about 20 eV a real band often breaks up into satellites. Levels that DFT puts deeper than 40 eV only keep DFT's energies, and are marked so. A level's make-up is Löwdin's, in the free atoms' orbitals.", "dipole_and_polarisability": "ωB97M-V without its VV10 term, in PySCF, with all electrons in x2c-TZVPPall and diffuse functions. The polarisability is the electronic part alone, from the dipole in small static fields."}, "checks_against_measurements": ["On 13 measured peak cross sections of main-group molecules (etchants, CO2 and halides of Si, Ga, Ge and Sn), BEB on Hartree–Fock's levels is off by a mean of 1.54 Å² (20.6%), and it misses the limits that were set beforehand (20% in values, 50% in their differences, and 85% of those with the right sign). Its mean signed error is -9.8%, and its largest is 3.71 Å². Its differences between related molecules are 38% off, and 10 of the 11 that are clearly not zero have the right sign. On those 13, BEB on G₀W₀'s levels is off by 22.7%, and misses the limits too. On 7 more (alcohols, oxides of nitrogen and C2H2), which are too few to judge, the two are off by 12.5% and 20.6%, or 16.1% and 19.5% with a rough value for SiMe4.", "The rates, and the cross sections away from the peak, aren't checked.", "On 240 measured photoelectron bands up to 20 eV, of 50 small closed-shell molecules with no metal (matched in order), G₀W₀ is off by a mean of 0.24 eV (1.6%) and at most 1.0 eV, which passes the limit of 3% that was set beforehand. On 58 measured first bands of closed shells, many with heavy atoms, G₀W₀ is off by a mean of 0.15 eV (1.3%) and at most 0.5 eV, which passes the limit of 3% that was set beforehand. Radicals' aren't checked.", "On 16 measured polarisabilities (of hydrides, halides, three metallocenes and OsO4), ωB97M-V is off by a mean of 0.31 Å³ (3.6%), which passes the limit of 6% that was set beforehand, as do its trends. It had no case like this one, so this counts as unchecked."], "vertical_ionisation_energy_eV": {"ωB97M-V": 10.39, "PBE0-D3(BJ)": 9.88, "r²SCAN-D4": 9.65, "B2GP-PLYP-D3(BJ)": 10.37, "CCSD(T)": 10.4}, "Hartree–Fock_orbitals_[binding_eV,kinetic_eV,electrons]": [[11.0, 18.7, 2, "moved to the ionisation energy"], [11.1, 24.1, 2], [11.4, 20.4, 6], [11.5, 19.9, 2], [13.0, 20.0, 6], [15.5, 28.9, 2], [16.3, 19.0, 2], [17.7, 34.8, 2], [19.3, 25.6, 2], [23.3, 34.4, 2], [27.6, 20.4, 4], [28.2, 18.4, 2], [30.2, 40.2, 2], [34.0, 348.3, 10], [125.2, 166.7, 6], [181.1, 88.5, 2], [307.5, 435.9, 4]], "BEB_cross_section_Å²": {"12 eV": 0.651, "15 eV": 3.46, "20 eV": 8.08, "30 eV": 13.9, "50 eV": 18.3, "70 eV": 18.9, "100 eV": 18.0, "200 eV": 13.9, "500 eV": 8.11, "1000 eV": 4.94}, "its_peak": {"eV": 67, "Å²": 18.9}, "BEB_rate_coefficient_for_Maxwellian_electrons_m³_per_s": {"kT = 2 eV": {"value": 4.8e-16, "with_the_methods'_highest_and_lowest_ionisation_energies": [4.8e-16, 5.5e-16]}, "kT = 3 eV": {"value": 4.2e-15, "with_the_methods'_highest_and_lowest_ionisation_energies": [4.2e-15, 4.6e-15]}, "kT = 5 eV": {"value": 2.8e-14, "with_the_methods'_highest_and_lowest_ionisation_energies": [2.8e-14, 3e-14]}, "kT = 10 eV": {"value": 1.4e-13, "with_the_methods'_highest_and_lowest_ionisation_energies": [1.4e-13, 1.5e-13]}}, "on_G₀W₀'s_levels": {"G₀W₀_levels_[binding_eV,kinetic_eV,electrons,make-up]": [[10.5, 19.0, 2, "100% Br 4p"], [10.7, 24.3, 2, "73% Br 4p, 23% C 2p"], [10.8, 21.4, 8, "98% Br 4p"], [12.3, 20.4, 4, "82% Br 4p"], [12.6, 23.4, 2, "51% C 2p, 33% Br 4p"], [14.5, 29.2, 2, "51% C 2p, 46% H 1s"], [15.4, 20.3, 2, "45% Br 4p, 29% Ga 4s"], [16.3, 35.3, 2, "70% C 2p, 25% H 1s"], [17.8, 26.0, 2, "66% C 2p, 27% H 1s"], [21.0, 35.6, 2, "35% H 1s, 34% C 2s"], [23.7, 45.7, 4, "79% Br 4s"], [24.2, 45.6, 2, "72% Br 4s"], [26.1, 41.3, 2, "57% C 2s"], [27.6, 334.0, 10, "95% Ga 3d"], [107.0, 165.6, 6, "100% Ga 3p", "DFT's"], [157.8, 87.9, 2, "100% Ga 3s", "DFT's"], [281.3, 435.4, 4, "99% C 1s", "DFT's"]], "BEB_cross_section_Å²": {"12 eV": 1.07, "15 eV": 4.32, "20 eV": 9.38, "30 eV": 15.7, "50 eV": 20.2, "70 eV": 20.7, "100 eV": 19.7, "200 eV": 15.2, "500 eV": 8.87, "1000 eV": 5.41}, "its_peak": {"eV": 65, "Å²": 20.8}, "BEB_rate_coefficient_for_Maxwellian_electrons_m³_per_s": {"kT = 2 eV": 6.3e-16, "kT = 3 eV": 5.3e-15, "kT = 5 eV": 3.3e-14, "kT = 10 eV": 1.6e-13}, "agreement": "Its first level, at 10.46 eV, is within 1% of ωB97M-V's vertical ionisation energy without its spin–orbit shift. Its peak is 10% above that on Hartree–Fock's levels, and its rate at kT = 3 eV is 25% above theirs."}, "in_ωB97M-V": {"dipole_moment_D": 3.78, "mean_polarisability_Å³": 17.8}, "atoms_in_ωB97X-D3(BJ)_Å": "Ga 0.000 0.000 0.000; Br 0.620 -1.488 -1.612; Br 0.048 2.216 -0.541; Br 0.476 -0.573 2.155; C -2.461 -0.385 -0.687; C -2.512 -0.056 0.611; H -2.499 -1.418 -1.011; H -2.404 0.375 -1.460; H -2.595 -0.812 1.383; H -2.500 0.980 0.933", "run_times": ["ωB97X-D3(BJ) relaxations of a neutral species, with its vibrations, and its single points in four functionals and with spin–orbit coupling, and its ions at that structure, its Hartree–Fock orbitals and its dipole in small fields, in PySCF (10 atoms): 2,347 s on 8 vCPUs (AMD EPYC).", "ωB97X-D3(BJ) single points of a neutral and its cation, with the neutral's Hartree–Fock orbitals and G0W0 levels, in PySCF (10 atoms): 339 s on 8 vCPUs (AMD EPYC)."]}